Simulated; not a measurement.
{"formula": "LaFe2Al8", "space_group": "Pbam", "property": "magnetic ground state among collinear orders", "method": {"name": "r²SCAN", "program": "dft", "known_error": "On metals of V to Ni other than oxides and halides in our tests, it told rightly whether a magnet has a net moment or is an antiferromagnet in 82 of 96, made strong magnets' net moments 14% too large on average, and gave moments to 13 of 22 that have no magnetic order. Its competing phases and elements may have used one too. Put on one zero, their energies agreed within 0.13 meV per atom in nine of ten, but about one magnetic run in fifty ended in another state."}, "notes": ["The moments are spins alone, and a site's is that within a sphere whose radius is about 0.4 of its atom's shortest bond.", "A label such as Fe1 counts that element's sites, in the structure's order.", "r²SCAN can give a metal moments that are too large, or that the real one lacks, and can choose the wrong order."], "caution": "Some of these results are doubtful; see the notes after them.", "structure": {"cell": {"a": 12.528, "b": 14.334, "c": 4.068}, "sites": [["La", "4g", 0.1599, 0.1812, 0], ["Fe", "4g", 0.0314, 0.5868, 0], ["Fe", "4g", 0.1478, 0.9014, 0], ["Al", "2a", 0, 0, 0], ["Al", "2d", 0, 0.5, 0.5], ["Al", "4g", 0.0929, 0.7451, 0], ["Al", "4g", 0.1679, 0.4532, 0], ["Al", "4h", 0.0272, 0.8678, 0.5], ["Al", "4h", 0.0479, 0.3215, 0.5], ["Al", "4h", 0.1578, 0.6199, 0.5], ["Al", "4h", 0.1676, 0.0056, 0.5], ["Al", "4h", 0.2325, 0.828, 0.5]], "relaxed_in": "r²SCAN", "starting_structure": "a calculated one from the Materials Project"}, "values": {"magnetic_order": "antiferromagnetic", "kind_of_order_is_decided_in_this_method": true, "net_moment_μB_per_formula_unit": 0.0, "site_moments_μB": {"La": [0.03, -0.03], "Fe1": [1.73, -1.73], "Fe2": [0.95, -0.95], "Al4": [0.03, -0.03]}, "list_of_orders": [{"order": "the ground state's order (spins opposed in none of the Fe1–Fe1 pairs at 2.58 Å, all at 4.06 Å, none of the Fe2–Fe2 pairs at 4.66 Å, none of the Fe1–Fe2 pairs at 4.73 Å and none at 4.81 Å)", "energy_meV_per_magnetic_atom": -26}, {"order": "spins opposed in none of the Fe1–Fe1 pairs at 2.58 Å, all at 4.06 Å, none of the Fe2–Fe2 pairs at 4.66 Å, none of the Fe1–Fe2 pairs at 4.73 Å and half at 4.81 Å", "energy_meV_per_magnetic_atom": -11.0}, {"order": "another order (1.6 μB on only half of the Fe)", "energy_meV_per_magnetic_atom": -7.8}, {"order": "parallel spins (0.2 to 1.6 μB on Fe)", "energy_meV_per_magnetic_atom": 0}, {"order": "spins opposed in all of the Fe1–Fe1 pairs at 2.58 Å, all at 4.06 Å, all of the Fe2–Fe2 pairs at 4.66 Å, none of the Fe1–Fe2 pairs at 4.73 Å and half at 4.81 Å (0.2 to 1.5 μB on Fe)", "energy_meV_per_magnetic_atom": 58}]}, "ground_state": {"method": "r²SCAN", "program": "dft", "energy_above_hull_meV_per_atom": 0}, "notes_on_the_results": {"notes": ["By their coarse meshes of k-points, the list's energies can be several meV off.", "Spins are parallel out to 2.61 Å, and opposed in all of the Fe1–Fe1 pairs at 4.07 Å and in all of the Fe2–Fe2 pairs at 4.07 Å. The spins form alternating (001) layers, 4.1 Å apart.", "This is the lowest state found from 21 collinear starts. The list's distances and energies, per Fe, are from rougher runs with fewer k-points, on the structure relaxed from parallel spins. With the two compared states relaxed and with the full k-points, this state lies 27 meV per Fe below parallel spins. The list leaves out further states, from −3.3 up."]}}